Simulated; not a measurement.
{"conductor": "Mo (bcc)", "space_group": "Im-3m (229)", "shape": "a free-standing wire along [100]", "atoms_in_the_bare_cut's_repeat": "Mo25", "nominal_diameter_nm_at_r²SCAN's_lattice": 1.26, "series": ["The wires of Mo (bcc) along [100]", "Conductors' bare wires of about 1.25 nm in diameter"], "about": "The ballistic conductance counts the channels that are open along the current, with the atoms at rest. It's the most that this perfect periodic structure could pass, with ideal contacts, and isn't a resistivity: a real line conducts far less once it's longer than a mean free path, and roughness can scatter its surface's states most.", "method": "Plane-wave PAW DFT in VASP, in r²SCAN, PBEsol, RPBE and PBEsol+SOC, at 450 eV, with the datasets Mo_pv, about 11 Å of vacuum and no dipole correction. The structure is r²SCAN's, and in PBEsol and RPBE it's scaled evenly to that method's own bulk volume, without being relaxed again. PBEsol+SOC adds spin–orbit coupling to PBEsol's converged potential, without further self-consistency. The self-consistent run, which gives the work function, has a Gaussian smearing of 0.06 eV, and k-points that span 60 Å or more. In its fixed potential we took the bands and their slopes at 60 k-points in r²SCAN, on a mesh that is 3 times as fine near the Fermi level. Our own script then continued each level linearly across its cell of that mesh, found the chemical potential at 300 K, and averaged the number of open channels over the electrons' energies. The bulk's values are calculated likewise, along the same direction. The nominal diameter and cross-section are those of a cylinder that holds the conductor's atoms at the bulk's mean volume for an atom. The excess energy is at 0 K, over as much of the bulk crystal as its atoms make. 1 fΩ m² is 10⁻¹⁵ Ω m², and one quantum is 77.5 µS.", "structure_found_by": "Of the round cuts of about this diameter through the crystal, we took the one that breaks the fewest bonds for its girth, by a count of bonds and not by DFT. It keeps r²SCAN's bulk lattice along its axis, in the shortest repeat. PBEsol relaxed all its atoms, both as cut and from a shaken start with no symmetry. The shaken one ended no lower, to within 8 meV, so r²SCAN then relaxed the other. Longer repeats and other packings weren't searched, so it needn't be the lowest form, and a real wire might reconstruct or break up. r²SCAN's relaxation has 0.1 eV of smearing, and k-points that span 40 Å or more. With those it also tried a start with parallel moments and one with mixed signs. No moment of 0.1 μB stayed that lowers the cell by 3 meV, so the final runs start with no spin. r²SCAN was also searched again with its final run's settings, from parallel and mixed moments, and the lowest settled state is taken if it's over 3 meV lower, in that method alone and with no further relaxation.", "tests": "Our sums gave free electrons' exact conductance within 1% in one, two and three dimensions, but they can miscount at a node or a small gap, usually upwards, unless the mesh there is very fine. Several metals' bulk conductances are within about 1% of those that a second code, our DFT code, gave by another method, and CoSi's and CuAl2's within 3%. A finer mesh moved most tested bulks' by at most about 1%. In six wires, of Cu, Ru, Mo, NiAl, CoSi and NbAs, a cutoff of 600 eV, 5 Å more vacuum or denser k-points in the self-consistent run moved r²SCAN's conductance by at most 1.3%, its excess energy by 0.2% and its work function by 0.09 eV (2%). Two other settings matter more. ", "lab_check": "The conductance hasn't been checked against measurements. The work functions missed our check, on 24 clean faces of ten elements, in films of 1.5 nm or more, against Derry, Kern and Worth's recommended values (as arXiv:1902.07811 quotes them). On average r²SCAN's were 0.28 eV (5.9%) off, PBEsol's 0.20 eV (4.2%) and RPBE's 0.41 eV (8.7%), mostly too low, where our mark was 5%. Their changes between faces were 38 to 43% off, against a mark of 35%, though about 89% had the right sign.", "results": {"r²SCAN": {"ballistic_conductance_along": {"[100]": {"in_quanta_of_2e2_over_h": 21.8, "per_area_of_the_cross_section_per_fOhm_m2": 1.36, "the_bulk's_per_fOhm_m2": 1.23, "over_the_bulk's": 1.11, "quanta_with_the_chemical_potential_shifted_by_eV": {"-0.2": 22.0, "-0.1": 21.5, "+0.1": 18.8, "+0.2": 15.7}, "conductivity_over_the_bulk's_if_all_states_had_one_lifetime": 0.758}}, "density_of_states_at_the_chemical_potential_per_eV_and_atom_of_the_conductor": 0.976, "the_bulk's_density_of_states": 0.543, "work_function_eV": 4.18, "excess_energy_eV_per_atom": 1.012, "excess_energy_per_nominal_surface_J_m2": 3.25}, "PBEsol": {"lengths_scaled_by": 0.992, "ballistic_conductance_along": {"[100]": {"in_quanta_of_2e2_over_h": 24.3, "per_area_of_the_cross_section_per_fOhm_m2": 1.54, "the_bulk's_per_fOhm_m2": 1.31, "over_the_bulk's": 1.17, "quanta_with_the_chemical_potential_shifted_by_eV": {"-0.2": 22.5, "-0.1": 22.2, "+0.1": 19.7, "+0.2": 18.5}, "conductivity_over_the_bulk's_if_all_states_had_one_lifetime": 0.755}}, "density_of_states_at_the_chemical_potential_per_eV_and_atom_of_the_conductor": 1.06, "the_bulk's_density_of_states": 0.584, "work_function_eV": 4.26, "excess_energy_eV_per_atom": 1.033, "excess_energy_per_nominal_surface_J_m2": 3.37}, "RPBE": {"lengths_scaled_by": 1.0062, "ballistic_conductance_along": {"[100]": {"in_quanta_of_2e2_over_h": 23.0, "per_area_of_the_cross_section_per_fOhm_m2": 1.41, "the_bulk's_per_fOhm_m2": 1.25, "over_the_bulk's": 1.13, "quanta_with_the_chemical_potential_shifted_by_eV": {"-0.2": 22.4, "-0.1": 21.7, "+0.1": 18.8, "+0.2": 17.8}, "conductivity_over_the_bulk's_if_all_states_had_one_lifetime": 0.746}}, "density_of_states_at_the_chemical_potential_per_eV_and_atom_of_the_conductor": 1.12, "the_bulk's_density_of_states": 0.602, "work_function_eV": 4.02, "excess_energy_eV_per_atom": 0.889, "excess_energy_per_nominal_surface_J_m2": 2.82}, "PBEsol+SOC": {"lengths_scaled_by": 0.992, "ballistic_conductance_along": {"[100]": {"in_quanta_of_2e2_over_h": 23.6, "per_area_of_the_cross_section_per_fOhm_m2": 1.5, "the_bulk's_per_fOhm_m2": 1.3, "over_the_bulk's": 1.15, "quanta_with_the_chemical_potential_shifted_by_eV": {"-0.2": 20.8, "-0.1": 21.5, "+0.1": 18.6, "+0.2": 17.4}, "conductivity_over_the_bulk's_if_all_states_had_one_lifetime": 0.712}}, "density_of_states_at_the_chemical_potential_per_eV_and_atom_of_the_conductor": 1.08, "the_bulk's_density_of_states": 0.583}}, "agreement_on_the_conductance_per_area": {"[100]": {"range_across_methods_as_percent_of_their_mean": 12, "it_is": "above the bulk's in every method"}}, "inside_the_wire": {"about": "In r²SCAN. The shares of the conductance along [100] weigh each state by its projections on the atoms' spheres, which favour d orbitals.", "a_bond_joins_atoms_of_the_ideal_cut_within_A": 3.28, "percent_of_the_bulk's_bonds_lost": 22, "mean_change_in_a_bond's_length_percent": -1.9, "widest_distance_across_between_nuclei_A": 12.0, "percent_of_atoms_that_lost_a_bond": 64, "percent_of_the_conductance_on_those": 76}, "structure_in_r²SCAN": {"repeat_A": [[3.1541, 0.0, 0.0]], "currents'_directions": {"[100]": [1.0, 0.0, 0.0]}, "atoms_A": [["Mo", 0.0, 5.9, 10.219], ["Mo", 1.577, 8.124, 10.219], ["Mo", 1.577, 5.9, 12.444], ["Mo", 1.577, 5.9, 7.994], ["Mo", 1.577, 3.676, 10.219], ["Mo", 0.0, 8.115, 12.434], ["Mo", 0.0, 8.115, 8.004], ["Mo", 0.0, 3.685, 12.434], ["Mo", 0.0, 3.685, 8.004], ["Mo", 0.0, 10.24, 10.219], ["Mo", 0.0, 5.9, 14.56], ["Mo", 0.0, 5.9, 5.878], ["Mo", 0.0, 1.56, 10.219], ["Mo", 1.577, 10.276, 12.459], ["Mo", 1.577, 10.276, 7.979], ["Mo", 1.577, 8.141, 14.595], ["Mo", 1.577, 8.141, 5.843], ["Mo", 1.577, 3.659, 14.595], ["Mo", 1.577, 3.659, 5.843], ["Mo", 1.577, 1.523, 12.459], ["Mo", 1.577, 1.524, 7.979], ["Mo", 0.0, 10.148, 14.467], ["Mo", 0.0, 10.148, 5.971], ["Mo", 0.0, 1.652, 14.467], ["Mo", 0.0, 1.652, 5.971]]}, "run_times": ["r²SCAN relaxation of a bulk crystal, in VASP, 2 runs (1 atoms): 13 to 24 s each on 16 vCPUs (AMD EPYC).", "r²SCAN bands of a bulk crystal, in VASP (1 atoms): 185 s on 16 vCPUs (AMD EPYC).", "PBEsol relaxation of a bulk crystal, in VASP, 2 runs (1 atoms): 6 to 12 s each on 16 vCPUs (AMD EPYC).", "PBEsol bands of a bulk crystal, in VASP (1 atoms): 104 s on 16 vCPUs (AMD EPYC).", "RPBE relaxation of a bulk crystal, in VASP, 2 runs (1 atoms): 9 to 10 s each on 16 vCPUs (AMD EPYC).", "RPBE bands of a bulk crystal, in VASP (1 atoms): 79 s on 16 vCPUs (AMD EPYC).", "PBEsol bands with spin–orbit coupling of a bulk crystal, in VASP (1 atoms): 336 s on 16 vCPUs (AMD EPYC).", "PBEsol relaxation of a wire, in VASP, 2 runs (25 atoms): 823 to 846 s each on 32 vCPUs (AMD EPYC, Intel Xeon).", "r²SCAN relaxation of a wire, in VASP (25 atoms): 1,011 s on 32 vCPUs (AMD EPYC).", "r²SCAN single point of a wire, in VASP, 4 runs (25 atoms): 645 to 15,336 s each on 32 vCPUs (AMD EPYC).", "r²SCAN bands of a wire, in VASP (25 atoms): 3,181 s on 32 vCPUs (AMD EPYC).", "r²SCAN single point of a bulk crystal, in VASP (1 atoms): 33 s on 16 vCPUs (AMD EPYC).", "PBEsol bands of a wire, in VASP (25 atoms): 1,636 s on 32 vCPUs (AMD EPYC).", "PBEsol single point of a bulk crystal, in VASP (1 atoms): 22 s on 16 vCPUs (AMD EPYC).", "RPBE bands of a wire, in VASP (25 atoms): 2,164 s on 32 vCPUs (Intel Xeon).", "RPBE single point of a bulk crystal, in VASP (1 atoms): 13 s on 16 vCPUs (AMD EPYC).", "PBEsol bands with spin–orbit coupling of a wire, in VASP (25 atoms): 6,616 s on 32 vCPUs (AMD EPYC)."]}